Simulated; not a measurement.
{"film": "amorphous Ga–Zn oxide (Ga:Zn = 1:1)", "defect": "an oxygen vacancy", "method": "Plane-wave PAW DFT in VASP 6.6.1, with the potentials In_d, Ga_d_GW, Zn, O and H, at 450 eV, in a periodic amorphous cell of about 72 metal atoms, made self-consistent at the one k-point (¼, ¼, ¼). Each run begins with a rough one in PBEsol, which in a charged cell gives a BRMIX warning, as it starts from neutral atoms. Every run is a single point at a structure that r²SCAN relaxed in our DFT code, in a cell that a learned potential had quenched. A defect's structure is a minimum from a search about one site. It needn't be the lowest there, nor its charge the stable one. The cell has one defect for about 100 O, and a uniform background cancels any charge. Its O are matched to the perfect film's by the least movement, which also names any vacant site, and a distance from the defect is from the nearest of that site and its H. r²SCAN and LAK are meta-GGAs, and HSE06 is a screened hybrid. A quadrupole coupling, as NMR sees it, is C_Q = eQV_zz/h, where V_zz is the largest principal value in size of the electric field gradient at the nucleus, with the atoms at rest and no spin. η is that tensor's asymmetry, from 0 to 1, and near 1 the sign of C_Q means little. Q is 2.85783 for ²H, −25.58 for ¹⁷O, 772 for ¹¹⁵In, 107 for ⁷¹Ga and 122 for ⁶⁷Zn, in mb (Pyykkö, Mol. Phys. 116, 1328, 2018), the last good to 8%. The cores are frozen, so their polarisation is left out. The atoms described are any H, any hydroxyl's O, the nearest metal to any H on metal and, where electrons are trapped, the nearby metal or pair of metals whose spheres gain most s electrons in r²SCAN. Beside an H, those must also match the metals that hold the electrons in our DFT code. If that leaves no O or no metal, the most changed one is added, which is that within 4 Å whose 1s level the defect moves most, up or down. In, Ga and Zn count as bonded to O within 2.65, 2.35 and 2.5 Å, and to H within 2.45, 2.2 and 2.25, and H to O within 1.3.", "film's_making": "The film is modelled by 8 cubic, periodic and stoichiometric cells of 162 atoms, with no surface and no hydrogen of their own. A learned potential cooled each from a melt, at 10 K/ps from 1,900 to 700 K, at no pressure. r²SCAN relaxed the cells to zero pressure, though a cube keeps a shear stress of about 1 GPa, and aged them: it put a vacancy (neutral, and +2) or a proton at each O, or a hydride beside each metal atom, relaxed, undid that and relaxed again, and kept any form that was over 0.04 eV lower with no O–O or metal–metal bond. A wider search can still find lower ones. A sputtered or ALD film isn't made so, and its structure may differ.", "known_errors": "Against PySCF's r²SCAN with all electrons in 11 small molecules, the gradients at In, Ga and Zn were on average 10 to 12% too small with the usual potentials, and 2 to 4% with semicore ones, which free the next s and p shells. With either they were about 4% too small at O, and 3% too large at H. In four cells of amorphous InGaZnO₄, semicore potentials raised In's by 10%, Ga's by 9% and Zn's by 4%. No value here is corrected for that. In five defects' cells with the usual potentials, a cutoff of 600 eV or four k-points moved an element's in r²SCAN by under 1% on average. No larger cell was tried, and no second code has repeated a film.", "lab_check": "Against seven measured couplings of Zn, Ga and O in crystalline oxides and hydroxides, r²SCAN's median miss was 20%, which misses our bar of 15%, LAK's 20% and HSE06's 18%. r²SCAN's were 20 to 26% too small at three Ga, 43% at the one Zn, and up to 17% too large at three O. With semicore potentials, which we tried afterwards, its median miss was 18%. We found none at In or H, or in a film.", "series": "Quadrupole couplings: oxygen vacancies in amorphous Ga–Zn oxide (Ga:Zn = 1:1)", "cell": {"name": "cell 2, site 102", "atoms_with_no_defect": "Ga36 Zn36 O90", "side_Å": 12.53, "film's_density_g/cm³": 5.17}, "charge": "+2", "metals_about_the_vacant_site_in_the_perfect_film": "GaZn3", "atoms_within_4_Å_of_the_defect_or_described_below,_by_their_numbers_in_this_cell,_xyz_in_Å": "the vacant site: 0.00 0.00 0.00; O 134: 1.62 1.02 -0.44; O 106: -0.57 -0.17 1.92; Ga 9: -0.37 -1.77 1.11; Zn 40: 1.35 0.49 1.62; Zn 58: 1.72 -0.93 -1.09; Zn 36: 0.03 2.01 -0.99; O 102: 1.45 -1.60 0.78; O 130: -1.21 -2.21 -0.56; O 104: -2.03 -0.03 -2.12; O 101: -1.99 2.14 -0.43; Ga 19: -1.05 -1.59 -2.29; O 110: 0.70 -1.21 -2.71; Ga 24: -3.07 0.63 -0.69; O 109: -3.29 -0.54 0.65; O 126: 0.02 1.98 -2.88; O 158: 1.36 2.25 2.37; Zn 65: -1.42 3.03 1.20; Ga 18: -1.62 0.62 3.23; O 79: 0.28 3.67 0.01; Ga 20: 3.48 1.28 -0.15; O 97: 3.38 0.61 1.56; O 82: 3.65 -0.78 -1.00; O 124: -0.58 -3.54 1.52; Ga 23: -1.45 1.11 -3.48", "about_this_form": ["The film doesn't go back once this defect is undone, so its changes include a lasting rearrangement."], "nuclei": [{"nucleus": "¹⁷O of atom 130", "is": "the most changed O within 4 Å", "neighbours_(and_how_many_O_each_metal_has)": "Ga at 1.85 Å (4 O), Ga at 1.92 Å (4 O), Ga at 2.01 Å (5 O), Zn at 2.22 Å (4 O)", "from_the_defect_Å": 2.58, "in_the_perfect_film": "Ga at 1.80 Å (4 O), Ga at 1.87 Å (5 O), Ga at 1.88 Å (5 O)", "moved_from_there_Å": 0.32, "in_the_perfect_film_in_r²SCAN": {"C_Q_MHz": 4.58, "η": 0.39}, "C_Q_MHz": {"r²SCAN": -3.12, "LAK": -2.99, "HSE06": -3.23}, "η": {"r²SCAN": 0.86, "LAK": 0.9, "HSE06": 0.83}}, {"nucleus": "⁶⁷Zn of atom 36", "is": "the most changed metal within 4 Å", "neighbours": "O at 1.89, 1.95, 1.95 and 2.11 Å; nearest metal Zn at 2.81 Å", "from_the_defect_Å": 2.24, "in_the_perfect_film": "O at 1.94, 2.00, 2.01, 2.12 and 2.19 Å; nearest metal Zn at 2.76 Å", "moved_from_there_Å": 0.24, "in_the_perfect_film_in_r²SCAN": {"C_Q_MHz": 9.1, "η": 0.42}, "C_Q_MHz": {"r²SCAN": 28.3, "LAK": 28.7, "HSE06": 28.4}, "η": {"r²SCAN": 0.45, "LAK": 0.44, "HSE06": 0.46}}], "other_atoms_within_4_Å": {"columns": "the atom (and its neighbours), its distance from the defect in Å, C_Q in MHz in the perfect film in r²SCAN, the same here in r²SCAN, LAK and HSE06, and η here in r²SCAN", "rows": ["O 134 (GaZn3) 1.96 -3.80 -3.81 -3.75 -3.88 0.34", "O 106 (Ga2Zn) 2.01 -3.07 5.25 4.89 5.42 0.66", "Ga 9 (4 O, was 5 O) 2.12 -24.0 -24.5 -24.5 -25.7 0.56", "Zn 40 (5 O, was 4 O) 2.17 -21.0 28.4 29.1 28.6 0.17", "Zn 58 (4 O) 2.24 -21.9 -18.0 -18.3 -18.7 0.56", "O 102 (GaZn3, was GaZn2) 2.30 3.67 -2.54 -2.43 -2.59 0.88", "O 104 (Ga3) 2.93 4.82 5.07 4.69 5.32 0.50", "O 101 (GaZn3) 2.96 2.87 -1.88 -1.66 -2.01 0.92", "Ga 19 (4 O) 2.98 9.5 12.0 12.0 12.4 0.22", "O 110 (Ga2Zn) 3.05 5.49 5.55 5.22 5.69 0.32", "Ga 24 (4 O) 3.21 -13.5 -17.0 -17.0 -17.9 0.97", "O 109 (GaZn2, was Ga2Zn) 3.40 3.93 4.58 4.29 4.74 0.72", "O 126 (GaZn2) 3.50 -4.73 5.50 5.18 5.66 0.95", "O 158 (GaZn2) 3.54 5.49 5.33 5.05 5.48 0.22", "Zn 65 (4 O) 3.55 24.1 27.4 27.9 27.9 0.61", "Ga 18 (4 O) 3.67 24.5 21.6 21.5 22.4 0.24", "O 79 (GaZn3) 3.68 2.49 1.72 1.64 1.77 0.45", "Ga 20 (5 O, was 4 O) 3.71 24.5 -26.4 -26.7 -27.5 0.55", "O 97 (Ga2Zn) 3.77 6.10 5.65 5.35 5.78 0.92", "O 82 (Ga2Zn2, was GaZn2) 3.86 4.43 -3.35 -3.21 -3.48 0.14", "O 124 (Ga3, was Ga3Zn) 3.89 2.19 4.30 4.12 4.42 0.23", "Ga 23 (4 O) 3.93 -15.8 -13.7 -13.8 -14.5 0.65"]}, "run_times": ["r²SCAN ground state, with core levels and field gradients, in VASP, 2 runs (161 to 162 atoms): 400 to 597 s each on 16 vCPUs (Intel Xeon).", "LAK ground state, with core levels and field gradients, in VASP (161 atoms): 660 s on 16 vCPUs (AMD EPYC).", "HSE06 ground state, with core levels and field gradients, in VASP (161 atoms): 2,720 s on 16 vCPUs (Intel Xeon)."]}